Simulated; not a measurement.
{"formula": "FeTe", "space_group": "Cmme", "property": "phonon spectrum", "method": {"name": "harmonic phonons by finite displacements in r²SCAN+rVV10", "program": "The DFT code for the forces and phonopy 4.13 for the interpolation, with our own scripts for the force constants and sums", "known_error": "In our tests of r²SCAN on magnetic insulators, mostly with a U, the highest optical frequency at Γ, without any longitudinal shift, was typically 1% from the measured one and at worst 35% (17 crystals), and the entropy, which lacks the spins' part, up to 22% too low (4)."}, "notes": ["The force constants are from frozen waves at 8 distinct wavevectors, on a superlattice that is at least 10 Å across.", "The LO–TO splitting is from Born charges and ε∞ found by perturbation theory with PBEsol+U, on the crystal as relaxed in PBEsol+U, with a U of 3.5 eV on Fe, so the longitudinal modes and the highest frequency are less sure than the rest.", "The sums over the modes are given whether or not the crystal survives to each temperature, and leave out anharmonicity, thermal expansion and the spins' part.", "An instability between the calculated wavevectors could be missed, as could a weak one to a uniform strain.", "The Debye temperature is that of a Debye spectrum with the same mean frequency, and can lie far from the usual one, which rests on the sound waves.", "The dispersion's lines are in the reciprocal axes of the conventional cell, and run from Γ up to the wave that doubles the primitive cell. A point with * is interpolated, which is least sure for the lowest branches, and can make a real mode imaginary. At ζ = 0 the longitudinal modes have their shift for that direction.", "Wavevectors q are in the reciprocal axes of the conventional cell.", "The values leave out spin–orbit coupling.", "The remaining notes are on the crystal's structure and ground state.", "In square sheets of Fe in tetrahedra, r²SCAN gives moments that are too large, and often a gap. Real crystals with such sheets are mostly metals, with smaller moments or, as in FeSe and LiFeAs, no magnetic order.", "r²SCAN+rVV10 can choose the wrong magnetic order, or give one to a crystal that really has none."], "caution": "Some of these results are doubtful; see the notes after them.", "values": {"has_imaginary_modes": false, "highest_frequency_cm-1": 254, "optical_frequencies_at_gamma_cm-1": [82, 82, 145, 183, 186, 192, 218, 222, 254], "frequencies_at_zone_boundary_cm-1": {"q = (0, 0, 1/2)": [25, 29, 40, 78, 80, 138, 181, 185, 194, 218, 222, 253], "q = (1/2, 1/2, 1/2)": [55, 55, 64, 64, 120, 120, 200, 200, 212, 212, 229, 229], "q = (1/2, 1/2, 0)": [62, 62, 66, 66, 116, 116, 200, 200, 212, 212, 228, 228], "q = (1, 0, 0)": [65, 66, 91, 92, 124, 132, 152, 167, 204, 217, 237, 242], "q = (1, 0, 1/2)": [66, 72, 90, 92, 121, 131, 151, 167, 204, 218, 235, 242]}, "dispersion_cm-1": {"(ζ, 0, 0)": {"ζ = 0": [0, 0, 0, 82, 83, 145, 186, 192, 218, 222, 241, 254], "ζ = 1/4*": [24, 27, 63, 87, 92, 142, 183, 194, 210, 225, 238, 250], "ζ = 1/2*": [44, 47, 81, 87, 102, 127, 178, 198, 200, 222, 224, 243], "ζ = 3/4*": [59, 61, 88, 91, 118, 121, 171, 185, 202, 220, 230, 238], "ζ = 1": [65, 66, 91, 92, 124, 132, 152, 167, 204, 217, 237, 242]}, "(0, ζ, 0)": {"ζ = 0": [0, 0, 0, 82, 83, 145, 183, 186, 206, 218, 222, 254], "ζ = 1/4*": [20, 26, 43, 82, 87, 140, 175, 192, 211, 216, 221, 250], "ζ = 1/2*": [42, 45, 77, 84, 99, 130, 166, 199, 201, 220, 222, 244], "ζ = 3/4*": [59, 59, 88, 92, 114, 129, 157, 178, 210, 212, 233, 242], "ζ = 1": [65, 66, 91, 92, 124, 132, 152, 167, 204, 217, 237, 242]}, "(0, 0, ζ)": {"ζ = 0": [0, 0, 0, 82, 83, 145, 183, 186, 192, 218, 222, 254], "ζ = 1/8*": [10, 11, 15, 82, 82, 144, 182, 185, 193, 218, 222, 254], "ζ = 1/4*": [18, 20, 28, 80, 81, 142, 182, 185, 193, 218, 222, 253], "ζ = 3/8*": [23, 27, 37, 78, 80, 139, 182, 185, 194, 218, 222, 253], "ζ = 1/2": [25, 29, 40, 78, 80, 138, 181, 185, 194, 218, 222, 253]}}, "density_of_states": {"bin_width_cm-1": 20, "percent_of_modes": [0, 4, 12, 9, 12, 6, 7, 1, 4, 10, 17, 14, 5]}, "mean_frequency_cm-1": 146, "mean_frequency_by_element_cm-1": {"Fe": 181, "Te": 111}, "debye_temperature_of_the_mean_frequency_K": 281, "widest_gap_cm-1": 6, "branch_groups": [{"branches": 6, "range_cm-1": [0, 145], "kinetic_energy_percent": {"Te": 79, "Fe": 21}}, {"branches": 6, "range_cm-1": [151, 254], "kinetic_energy_percent": {"Fe": 79, "Te": 21}}], "zero_point_energy_meV_per_atom": 27.2, "vibrational_free_energy_meV_per_atom": {"50 K": 26, "100 K": 21, "200 K": -3, "298 K": -37, "600 K": -186, "1000 K": -442}, "vibrational_entropy_J_per_K_mol_atoms": {"50 K": 5.8, "100 K": 14.9, "200 K": 28.9, "298 K": 38.1, "600 K": 55.1, "1000 K": 67.8}, "isochoric_heat_capacity_J_per_K_mol_atoms": {"50 K": 9.2, "100 K": 17.1, "200 K": 22.4, "298 K": 23.7, "600 K": 24.6, "1000 K": 24.8}, "isochoric_specific_heat_at_298_K_J_per_g_K": 0.259, "mean_on_site_force_constant_N_per_m": {"Fe": 120, "Te": 122}, "rms_displacement_along_one_axis_at_298_K_Å": {"Fe": 0.112, "Te": 0.112}, "rms_displacement_along_one_axis_at_0_K_Å": {"Fe": 0.047, "Te": 0.04}, "rms_displacement_by_axis_at_298_K_Å": {"Fe": {"a": 0.094, "b": 0.106, "c": 0.132}, "Te": {"a": 0.103, "b": 0.114, "c": 0.117}}}, "structure": {"cell": {"a": 5.499, "b": 5.883, "c": 6.217}, "sites": [["Fe", "4a", 0.25, 0, 0], ["Te", "4g", 0, 0.25, 0.2675]], "relaxed_in": "r²SCAN+rVV10", "starting_structure": "a calculated one from the Materials Project"}, "ground_state": {"method": "r²SCAN+rVV10", "program": "dft", "energy_above_hull_meV_per_atom": 0, "magnetic_order": "antiferromagnetic"}, "notes_on_the_results": {"notes": ["The optical frequencies at Γ are without the shift of the longitudinal modes, which takes none above the highest.", "The zone's boundary is listed only where a wave doubles the cell. The softest mode there has 69% of its kinetic energy on Te and 31% on Fe, and moves the atoms mostly along b.", "The displacements are rough, since they rest on long waves that slide layers, chains or molecules past one another.", "The forces are those of its calculated antiferromagnetic order at 0 K.", "The remaining notes are on the crystal's structure and ground state.", "The crystal's relaxation began in space group P4/nmm with 4 atoms in the primitive cell, and didn't keep that symmetry.", "Only estimates put some other structures of this formula higher, so one may still be lower. They rest partly on a stored DFT result in the DFT code's r²SCAN, shifted by a fit to the scale of the DFT code's r²SCAN+rVV10, and partly on a structure that a learned potential relaxed, and DFT didn't."]}, "run_times": {"this_property": ["r²SCAN+rVV10 single point, 26 runs (spin-polarised): from 8 s (8 atoms, 256 k-points) to 92 s (16 atoms, 128 k-points) on 16 vCPUs, summing to 21 min.", "PBEsol+U single point, 4 runs (8 atoms, spin-polarised): from 5 s (32 k-points, light settings) to 13 s (256 k-points) on 4 vCPUs (AMD EPYC), summing to 31 s.", "PBEsol+U relaxation (8 atoms, 96 k-points, spin-polarised, 7 steps): 20 s on 4 vCPUs (AMD EPYC).", "PBEsol+U relaxation (8 atoms, 200 k-points, spin-polarised, 5 steps): 13 s on 16 vCPUs (AMD EPYC).", "PBEsol+U search for the lowest filling of the orbitals (8 atoms, 16 k-points, spin-polarised, light settings): 14 s on 4 vCPUs (AMD EPYC).", "PBEsol+U single point with band energies (8 atoms, 200 k-points, bands at 116 k-points, spin-polarised): 16 s on 16 vCPUs (AMD EPYC).", "PBEsol+U single point with band energies, 2 runs (8 atoms, 200 k-points, spin-polarised): 14 s (bands at 19 k-points) and 17 s (bands at 15 k-points) on 4 vCPUs (AMD EPYC).", "PBEsol+U DFPT permittivity and Born charges with their ground state (8 atoms, 200 k-points, 960-point k-mesh for the field's response in a reduced basis, spin-polarised): 5.5 min on 32 vCPUs (Intel Xeon).", "phonopy, phonon spectrum and thermal properties from given force constants (4 atoms): 1 s on 4 vCPUs (AMD EPYC).", "phonopy, phonon density of states from given force constants (4 atoms): 1 s on 4 vCPUs (AMD EPYC).", "phonopy, phonon dispersion from given force constants (4 atoms): 1 s on 4 vCPUs (AMD EPYC).", "Together these used 8.9 vCPU-hours."]}}